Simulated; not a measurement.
{"material": "NiSi on BAs(001)", "family": "semiconductors under one contact", "design": {"semiconductor": "BAs", "face": "(001)", "contact": "NiSi"}, "name": "NiSi on BAs(001)", "semiconductor": "BAs", "semiconductor_face": "(001)", "contact": "NiSi", "contact_structure": "MnP type", "contact_space_group": "Pnma", "spin": "none, so any magnetic order is left out", "terminating_element": null, "segregated_element": null, "method": "Periodic cells of alternating semiconductor and contact, each with two interfaces and its own orientation of the contact, which takes the strain. The learned potential PET-MAD chose each cell's endings and arrangement. Our DFT code then relaxed all but the semiconductor's middle in r²SCAN (PAW, 480 eV). A barrier joins r²SCAN's Fermi level to the bulk's HSE06 band edges through the electrostatic potential in that middle, with spin–orbit coupling in the valence edge. It and the interface energy are means of the cell's two interfaces. The interface energy is against the bulk semiconductor and the strained contact, whose strain energy is the learned potential's, at the chemical potentials given, which are in the middle of any range that is left free, and against the pure element for any added atoms. That with no reservoir has each cell at the potentials that favour it least, of those that the two crystals allow. A relaxation has settled once its forces are under 0.12 eV/Å and the next step promises under 0.03 eV, or once they are under 0.35 eV/Å and two steps have gained under 0.03 eV.", "check_against_measurements": {"summary": "The calculated electron barriers were compared with 84 published values, for cleanly laid metals and a few silicides on 16 semiconductors, and their difference between two semiconductors under one contact was 0.42 eV off (root mean square), or 0.38 eV without two partly finished cases. Diamond, SiC, GaN and ZnO were then set aside, as their barriers had been 0.6 to 1.2 eV off in separate checks of changing the contact, and on the other eleven it was 0.30 eV off, against 0.58 eV for predicting none, with barriers that were 0.16 eV too low on average, and nearly 0.4 eV on ZnS, ZnTe and CdTe. The difference between two contacts on one III–V crystal was worse than predicting none, and so was that between two nitrides or other such compounds on Si or Ge. On Ge, counting a later comparison, six of the seven contacts that were calculated under 0.35 eV measure 0.49 to 0.60. The ordered alloys, InAs, GaSb, AlSb, AlP, BP, BAs, BeTe, CdSe, the polar faces of CdS, compound contacts on any of these but Si and Ge, hole barriers, interface energies and the effect of changing the face are unchecked.", "properties": {"electron barrier": {"bar": "missed, with an error in a change of 0.42 eV, against a bar of 0.40 and 1.50 for predicting no change, once two partly finished cases are counted", "least_change_taken_as_resolved": "0.45 eV"}}, "failed": {"a barrier's change between two contacts on one III–V crystal": "an error in a change of 0.22 eV, against a bar of 0.40 and 0.17 for predicting no change", "a barrier's change between two nitrides or other such compounds on Si or Ge": "an error in a change of 0.36 eV, against a bar of 0.40 and 0.26 for predicting no change"}}, "notes": ["arsenic's chemical potential is against its layers as r²SCAN relaxed them, which lie much further apart than in grey arsenic", "every interface is clean and at 0 K; the search lets the outer 3 to 4 Å of each crystal mix, which for a reactive metal can take up most or all of the contact, as that may be only 11 Å thick", "the search is short and can miss the lowest arrangement, and the barriers have no image lowering or band bending", "the k-mesh is shifted to leave out the zone's centre, so states at a band's very edge aren't sampled; a negative barrier means that the Fermi level lies in the band, and its size is rough", "VASP supplied the band edges' small steps from the k-mesh to the true extrema, and the spin–orbit shift"], "caution": "Some of these results are doubtful; see the notes after them.", "electron_barrier_eV": 1.33, "hole_barrier_eV": 0.43, "hse06_band_gap_eV": 1.76, "interface_energy_J_per_m2": 1.33, "interface_energy_with_no_reservoir_J_per_m2": 1.74, "values_are": "means over the cells", "cells_without_a_result": 0, "barrier_standard_error_eV": 0.08, "barrier_standard_error_is": "from the 0.14 eV by which such a contact's cells usually scatter", "chemical_potentials_against_the_elements_eV": {"B": -0.1, "As": -0.1, "Ni": -0.48, "Si": -0.48}, "cells": [{"contact_face": "(001)", "contact_strains_percent": [1.1, -0.6], "area_angstrom2": 68.7, "formula": "As60B54Ni48Si40", "electron_barrier_eV": 1.45, "hole_barrier_eV": 0.31, "interface_energy_J_per_m2": 1.24, "rough_electron_barriers_at_the_semiconductors_upper_and_lower_faces_from_the_field_in_its_middle_eV": [1.39, 1.51], "k_mesh": [4, 4, 1], "largest_force_eV_per_angstrom": 0.045, "relaxation_settled": true, "thickest_mixed_layer_angstrom": 0.0, "contact_atoms": 88, "contact_atoms_over_3.6_angstrom_from_the_semiconductors": 66, "structure_from_the_learned_potential": {"lattice_angstrom": [[6.769, 0.0, 0.0], [0.0, 10.154, 0.0], [1.685, 0.05, 39.067]], "species": ["Ni", "Ni", "Ni", "Ni", "Si", "Si", "Si", "Si", "Si", "Si", "Si", "Si", "Ni", "Ni", "Ni", "Ni", "Ni", "Ni", "Ni", "Ni", "As", "As", "As", "As", "As", "As", "B", "B", "B", "B", "B", "B", "As", "As", "As", "As", "As", "As", "B", "B", "B", "B", "B", "B", "As", "As", "As", "As", "As", "As", "B", "B", "B", "B", "B", "B", "As", "As", "As", "As", "As", "As", "B", "B", "B", "B", "B", "B", "As", "As", "As", "As", "As", "As", "B", "B", "B", "B", "B", "B", "As", "As", "As", "As", "As", "As", "B", "B", "B", "B", "B", "B", "As", "As", "As", "As", "As", "As", "B", "B", "B", "B", "B", "B", "As", "As", "As", "As", "As", "As", "B", "B", "B", "B", "B", "B", "As", "As", "As", "As", "As", "As", "B", "B", "B", "B", "B", "B", "As", "As", "As", "As", "As", "As", "Ni", "Ni", "Ni", "Ni", "Ni", "Ni", "Ni", "Ni", "Si", "Si", "Si", "Si", "Si", "Si", "Si", "Si", "Ni", "Ni", "Ni", "Ni", "Ni", "Ni", "Ni", "Ni", "Si", "Si", "Si", "Si", "Si", "Si", "Si", "Si", "Ni", "Ni", "Ni", "Ni", "Ni", "Ni", "Ni", "Ni", "Si", "Si", "Si", "Si", "Si", "Si", "Si", "Si", "Ni", "Ni", "Ni", "Ni", "Ni", "Ni", "Ni", "Ni", "Si", "Si", "Si", "Si", "Si", "Si", "Si", "Si", "Ni", "Ni", "Ni", "Ni"], "cartesian_positions_angstrom": [[3.386, 3.412, -15.822], [6.77, 3.412, -15.822], [3.386, 8.508, -15.676], [6.771, 8.508, -15.676], [5.079, 1.829, -15.194], [1.694, 1.829, -15.194], [5.078, 6.98, -15.031], [1.694, 6.98, -15.031], [3.388, 5.012, -14.247], [6.772, 5.012, -14.247], [0.004, 0.039, -14.151], [3.388, 0.039, -14.151], [5.08, 3.531, -13.794], [1.696, 3.531, -13.794], [5.081, 8.67, -13.466], [1.696, 8.67, -13.466], [1.696, 5.852, -13.075], [5.08, 5.852, -13.075], [5.08, 1.119, -13.013], [1.696, 1.119, -13.013], [5.077, 3.187, -11.558], [1.693, 3.187, -11.558], [1.695, 7.225, -11.279], [5.08, 7.225, -11.279], [5.078, 9.855, -11.225], [1.694, 9.855, -11.225], [3.385, 3.338, -10.343], [6.769, 3.338, -10.343], [3.387, 6.913, -10.123], [6.772, 6.913, -10.123], [6.769, 10.06, -10.06], [3.385, 10.06, -10.06], [3.386, 5.076, -9.115], [6.771, 5.075, -9.115], [3.386, 1.698, -9.028], [6.77, 1.698, -9.028], [3.386, 8.465, -8.794], [6.77, 8.465, -8.794], [1.694, 5.071, -7.871], [5.078, 5.071, -7.871], [1.693, 1.699, -7.81], [5.077, 1.699, -7.81], [1.693, 8.465, -7.653], [5.077, 8.465, -7.653], [1.693, 3.396, -6.626], [5.078, 3.396, -6.626], [1.693, 6.727, -6.572], [5.078, 6.726, -6.572], [1.693, 0.036, -6.546], [5.077, 0.036, -6.546], [3.385, 0.024, -5.36], [3.385, 3.394, -5.414], [3.385, 6.738, -5.378], [0.0, 0.024, -5.36], [0.0, 3.394, -5.414], [0.0, 6.738, -5.378], [3.385, 1.711, -4.186], [3.385, 5.066, -4.184], [3.385, 8.458, -4.194], [0.001, 1.711, -4.186], [0.001, 5.066, -4.184], [0.001, 8.458, -4.194], [5.077, 8.461, -2.992], [5.077, 1.692, -2.992], [5.077, 5.077, -2.992], [1.692, 8.461, -2.992], [1.692, 1.692, -2.992], [1.692, 5.077, -2.992], [5.077, 0.0, -1.795], [5.077, 3.384, -1.795], [5.077, 6.769, -1.795], [1.692, 0.0, -1.795], [1.692, 3.384, -1.795], [1.692, 6.769, -1.795], [0.0, 6.769, -0.598], [0.0, 0.0, -0.598], [0.0, 3.384, -0.598], [3.384, 6.769, -0.598], [3.384, 0.0, -0.598], [3.384, 3.384, -0.598], [0.0, 8.461, 0.598], [0.0, 1.692, 0.598], [0.0, 5.077, 0.598], [3.384, 8.461, 0.598], [3.384, 1.692, 0.598], [3.384, 5.077, 0.598], [1.692, 5.077, 1.795], [1.692, 8.461, 1.795], [1.692, 1.692, 1.795], [5.077, 5.077, 1.795], [5.077, 8.461, 1.795], [5.077, 1.692, 1.795], [1.692, 6.769, 2.992], [1.692, 0.0, 2.992], [1.692, 3.384, 2.992], [5.077, 6.769, 2.992], [5.077, 0.0, 2.992], [5.077, 3.384, 2.992], [3.383, 3.387, 4.191], [3.384, 6.764, 4.183], [3.384, -0.002, 4.189], [-0.0, 3.387, 4.191], [-0.001, 6.764, 4.183], [-0.001, -0.002, 4.188], [3.384, 5.082, 5.394], [3.384, 8.448, 5.373], [3.384, 1.697, 5.388], [-0.002, 5.083, 5.394], [0.0, 8.448, 5.372], [-0.0, 1.697, 5.387], [1.692, 8.437, 6.56], [1.691, 1.696, 6.586], [5.075, 5.089, 6.594], [5.076, 8.437, 6.559], [1.692, 5.089, 6.594], [5.076, 1.696, 6.586], [1.692, 10.12, 7.737], [5.076, 10.12, 7.737], [1.691, 3.402, 7.789], [1.692, 6.781, 7.807], [5.075, 6.78, 7.806], [5.076, 3.402, 7.789], [-0.001, 10.111, 8.912], [3.383, 10.111, 8.911], [3.384, 3.405, 8.993], [-0.001, 3.405, 8.992], [3.384, 6.783, 9.019], [6.767, 6.783, 9.018], [3.381, 1.649, 10.061], [6.765, 1.649, 10.061], [6.764, 8.506, 10.245], [3.379, 8.506, 10.244], [3.382, 5.073, 10.247], [6.766, 5.073, 10.247], [1.689, 1.108, 11.578], [5.073, 1.108, 11.578], [1.688, 5.885, 11.664], [5.073, 5.885, 11.664], [1.689, 8.491, 11.925], [5.073, 8.491, 11.924], [1.688, 3.481, 12.325], [5.073, 3.481, 12.325], [6.765, 6.964, 12.766], [3.381, 6.964, 12.766], [3.381, 1.957, 12.803], [6.765, 1.957, 12.803], [1.688, 0.027, 13.562], [5.072, 0.027, 13.561], [1.687, 5.151, 13.789], [5.072, 5.151, 13.789], [3.379, 8.656, 14.254], [6.763, 8.656, 14.254], [6.763, 3.587, 14.369], [3.378, 3.587, 14.369], [3.379, 6.126, 15.017], [3.38, 1.014, 14.952], [6.764, 6.126, 15.017], [6.764, 1.014, 14.952], [1.687, 7.698, 15.541], [1.687, 2.59, 15.563], [5.072, 7.698, 15.541], [5.071, 2.59, 15.563], [3.38, 9.512, 16.478], [3.38, 4.442, 16.538], [6.764, 9.512, 16.478], [6.764, 4.442, 16.538], [1.686, 0.933, 17.096], [1.686, 6.034, 17.101], [5.071, 0.933, 17.096], [5.071, 6.034, 17.101], [1.688, 8.561, 17.741], [1.688, 3.48, 17.768], [5.073, 8.561, 17.741], [5.072, 3.48, 17.768], [3.38, 6.986, 18.344], [3.38, 1.887, 18.339], [6.764, 6.986, 18.344], [6.764, 1.887, 18.339], [1.686, 0.061, 19.289], [1.686, 5.157, 19.295], [5.071, 0.061, 19.289], [5.071, 5.157, 19.295], [3.378, 8.642, 19.893], [3.378, 3.566, 19.856], [6.762, 8.642, 19.893], [6.762, 3.566, 19.856], [3.378, 6.117, 20.537], [3.378, 1.013, 20.531], [6.763, 6.117, 20.537], [6.763, 1.013, 20.531], [1.686, 7.698, 21.16], [1.686, 2.598, 21.093], [5.071, 7.698, 21.16], [5.071, 2.598, 21.093], [3.378, 9.509, 22.1], [3.378, 4.454, 22.065], [6.763, 9.509, 22.1], [6.763, 4.454, 22.065], [1.686, 0.918, 22.634], [1.686, 6.04, 22.676], [5.07, 0.918, 22.634], [5.071, 6.04, 22.676]]}, "structure_relaxed_in_r2scan": {"lattice_angstrom": [[6.769, 0.0, 0.0], [0.0, 10.154, 0.0], [1.685, 0.056, 39.101]], "species": ["Ni", "Ni", "Ni", "Ni", "Si", "Si", "Si", "Si", "Si", "Si", "Si", "Si", "Ni", "Ni", "Ni", "Ni", "Ni", "Ni", "Ni", "Ni", "As", "As", "As", "As", "As", "As", "B", "B", "B", "B", "B", "B", "As", "As", "As", "As", "As", "As", "B", "B", "B", "B", "B", "B", "As", "As", "As", "As", "As", "As", "B", "B", "B", "B", "B", "B", "As", "As", "As", "As", "As", "As", "B", "B", "B", "B", "B", "B", "As", "As", "As", "As", "As", "As", "B", "B", "B", "B", "B", "B", "As", "As", "As", "As", "As", "As", "B", "B", "B", "B", "B", "B", "As", "As", "As", "As", "As", "As", "B", "B", "B", "B", "B", "B", "As", "As", "As", "As", "As", "As", "B", "B", "B", "B", "B", "B", "As", "As", "As", "As", "As", "As", "B", "B", "B", "B", "B", "B", "As", "As", "As", "As", "As", "As", "Ni", "Ni", "Ni", "Ni", "Ni", "Ni", "Ni", "Ni", "Si", "Si", "Si", "Si", "Si", "Si", "Si", "Si", "Ni", "Ni", "Ni", "Ni", "Ni", "Ni", "Ni", "Ni", "Si", "Si", "Si", "Si", "Si", "Si", "Si", "Si", "Ni", "Ni", "Ni", "Ni", "Ni", "Ni", "Ni", "Ni", "Si", "Si", "Si", "Si", "Si", "Si", "Si", "Si", "Ni", "Ni", "Ni", "Ni", "Ni", "Ni", "Ni", "Ni", "Si", "Si", "Si", "Si", "Si", "Si", "Si", "Si", "Ni", "Ni", "Ni", "Ni"], "cartesian_positions_angstrom": [[3.386, 3.412, -15.843], [6.771, 3.412, -15.843], [3.386, 8.514, -15.718], [6.771, 8.514, -15.718], [5.078, 1.811, -15.187], [1.694, 1.811, -15.187], [5.078, 6.972, -15.069], [1.694, 6.972, -15.069], [3.387, 5.019, -14.268], [6.771, 5.019, -14.268], [0.002, 0.041, -14.164], [3.387, 0.041, -14.164], [5.079, 3.529, -13.794], [1.695, 3.529, -13.794], [5.079, 8.686, -13.52], [1.694, 8.686, -13.52], [1.695, 5.874, -13.102], [5.079, 5.874, -13.102], [5.079, 1.135, -13.013], [1.694, 1.135, -13.013], [5.078, 3.151, -11.549], [1.693, 3.151, -11.549], [1.694, 7.202, -11.281], [5.078, 7.202, -11.281], [5.078, 9.837, -11.233], [1.693, 9.837, -11.233], [3.386, 3.347, -10.347], [6.77, 3.347, -10.347], [3.386, 6.916, -10.123], [6.77, 6.916, -10.123], [6.77, 10.051, -10.077], [3.385, 10.051, -10.077], [3.385, 5.081, -9.11], [6.77, 5.081, -9.11], [3.385, 1.685, -9.034], [6.77, 1.685, -9.034], [3.385, 8.465, -8.798], [6.77, 8.464, -8.798], [1.693, 5.079, -7.869], [5.078, 5.079, -7.868], [1.693, 1.689, -7.816], [5.078, 1.689, -7.816], [1.693, 8.466, -7.653], [5.078, 8.466, -7.653], [1.693, 3.394, -6.635], [5.077, 3.394, -6.635], [1.693, 6.73, -6.568], [5.077, 6.73, -6.568], [1.693, 0.031, -6.546], [5.077, 0.031, -6.546], [3.385, 0.025, -5.361], [3.385, 3.391, -5.417], [3.385, 6.741, -5.376], [0.0, 0.025, -5.361], [0.0, 3.391, -5.417], [0.0, 6.741, -5.376], [3.385, 1.709, -4.187], [3.385, 5.065, -4.187], [3.385, 8.458, -4.193], [0.0, 1.709, -4.187], [0.0, 5.065, -4.187], [0.0, 8.459, -4.193], [5.077, 8.461, -2.992], [5.077, 1.692, -2.992], [5.077, 5.077, -2.992], [1.692, 8.461, -2.992], [1.692, 1.692, -2.992], [1.692, 5.077, -2.992], [5.077, 0.0, -1.795], [5.077, 3.384, -1.795], [5.077, 6.769, -1.795], [1.692, 0.0, -1.795], [1.692, 3.384, -1.795], [1.692, 6.769, -1.795], [0.0, 6.769, -0.598], [0.0, 0.0, -0.598], [0.0, 3.384, -0.598], [3.384, 6.769, -0.598], [3.384, 0.0, -0.598], [3.384, 3.384, -0.598], [0.0, 8.461, 0.598], [0.0, 1.692, 0.598], [0.0, 5.077, 0.598], [3.384, 8.461, 0.598], [3.384, 1.692, 0.598], [3.384, 5.077, 0.598], [1.692, 5.077, 1.795], [1.692, 8.461, 1.795], [1.692, 1.692, 1.795], [5.077, 5.077, 1.795], [5.077, 8.461, 1.795], [5.077, 1.692, 1.795], [1.692, 6.769, 2.992], [1.692, 0.0, 2.992], [1.692, 3.384, 2.992], [5.077, 6.769, 2.992], [5.077, 0.0, 2.992], [5.077, 3.384, 2.992], [3.384, 3.391, 4.192], [3.384, 6.763, 4.182], [3.384, 0.001, 4.188], [-0.0, 3.391, 4.192], [-0.0, 6.763, 4.182], [-0.0, 0.001, 4.187], [3.384, 5.083, 5.397], [3.384, 8.449, 5.364], [3.384, 1.7, 5.384], [-0.001, 5.083, 5.397], [-0.001, 8.449, 5.365], [-0.001, 1.7, 5.384], [1.692, 8.441, 6.547], [1.691, 1.7, 6.582], [5.076, 5.093, 6.602], [5.076, 8.441, 6.548], [1.691, 5.093, 6.602], [5.076, 1.7, 6.582], [1.691, 10.123, 7.721], [5.076, 10.123, 7.721], [1.691, 3.399, 7.794], [1.692, 6.792, 7.802], [5.076, 6.792, 7.802], [5.075, 3.399, 7.795], [-0.001, 10.108, 8.9], [3.383, 10.108, 8.9], [3.382, 3.4, 9.012], [-0.002, 3.4, 9.012], [3.384, 6.805, 9.019], [6.768, 6.805, 9.019], [3.382, 1.626, 10.064], [6.766, 1.626, 10.064], [6.768, 8.52, 10.249], [3.383, 8.52, 10.249], [3.382, 5.098, 10.228], [6.766, 5.098, 10.228], [1.689, 1.093, 11.583], [5.074, 1.093, 11.583], [1.69, 5.855, 11.656], [5.075, 5.855, 11.656], [1.69, 8.488, 11.955], [5.075, 8.488, 11.955], [1.689, 3.441, 12.401], [5.073, 3.442, 12.401], [6.767, 6.943, 12.772], [3.382, 6.943, 12.772], [3.381, 1.936, 12.843], [6.766, 1.936, 12.843], [1.688, 0.044, 13.592], [5.073, 0.044, 13.592], [1.688, 5.141, 13.798], [5.073, 5.141, 13.798], [3.38, 8.645, 14.257], [6.765, 8.645, 14.257], [6.765, 3.587, 14.386], [3.38, 3.587, 14.386], [3.38, 6.129, 15.022], [3.38, 1.001, 14.986], [6.765, 6.129, 15.022], [6.765, 1.001, 14.986], [1.688, 7.702, 15.545], [1.688, 2.597, 15.562], [5.072, 7.702, 15.545], [5.072, 2.597, 15.562], [3.38, 9.499, 16.492], [3.38, 4.438, 16.536], [6.765, 9.499, 16.492], [6.764, 4.438, 16.536], [1.688, 0.936, 17.094], [1.688, 6.035, 17.105], [5.072, 0.936, 17.094], [5.072, 6.035, 17.105], [1.688, 8.559, 17.746], [1.688, 3.486, 17.771], [5.072, 8.559, 17.746], [5.072, 3.486, 17.771], [3.38, 6.977, 18.354], [3.38, 1.879, 18.342], [6.764, 6.977, 18.354], [6.764, 1.879, 18.342], [1.687, 0.067, 19.294], [1.687, 5.159, 19.305], [5.072, 0.067, 19.294], [5.072, 5.159, 19.305], [3.379, 8.643, 19.894], [3.38, 3.562, 19.858], [6.764, 8.643, 19.894], [6.764, 3.562, 19.858], [3.379, 6.118, 20.54], [3.379, 1.012, 20.534], [6.764, 6.118, 20.54], [6.764, 1.012, 20.534], [1.687, 7.709, 21.173], [1.687, 2.608, 21.115], [5.072, 7.709, 21.173], [5.072, 2.608, 21.115], [3.379, 9.513, 22.11], [3.379, 4.451, 22.072], [6.764, 9.513, 22.11], [6.764, 4.451, 22.072], [1.687, 0.933, 22.641], [1.687, 6.045, 22.667], [5.071, 0.933, 22.641], [5.071, 6.045, 22.667]]}}, {"contact_face": "(011)", "contact_strains_percent": [4.2, -0.6], "area_angstrom2": 68.7, "formula": "As60B54Ni40Si32", "electron_barrier_eV": 1.35, "hole_barrier_eV": 0.41, "interface_energy_J_per_m2": 1.24, "k_mesh": [4, 4, 1], "largest_force_eV_per_angstrom": 0.067, "relaxation_settled": true, "thickest_mixed_layer_angstrom": 0.0, "contact_atoms": 72, "contact_atoms_over_3.6_angstrom_from_the_semiconductors": 48, "structure_from_the_learned_potential": {"lattice_angstrom": [[6.769, 0.0, 0.0], [0.0, 10.154, 0.0], [-0.459, -1.588, 36.224]], "species": ["Ni", "Ni", "Ni", "Ni", "Ni", "Ni", "Ni", "Ni", "Si", "Si", "Si", "Si", "Si", "Si", "Si", "Si", "Ni", "Ni", "Ni", "Ni", "Ni", "Ni", "Ni", "Ni", "As", "As", "As", "As", "As", "As", "B", "B", "B", "B", "B", "B", "As", "As", "As", "As", "As", "As", "B", "B", "B", "B", "B", "B", "As", "As", "As", "As", "As", "As", "B", "B", "B", "B", "B", "B", "As", "As", "As", "As", "As", "As", "B", "B", "B", "B", "B", "B", "As", "As", "As", "As", "As", "As", "B", "B", "B", "B", "B", "B", "As", "As", "As", "As", "As", "As", "B", "B", "B", "B", "B", "B", "As", "As", "As", "As", "As", "As", "B", "B", "B", "B", "B", "B", "As", "As", "As", "As", "As", "As", "B", "B", "B", "B", "B", "B", "As", "As", "As", "As", "As", "As", "B", "B", "B", "B", "B", "B", "As", "As", "As", "As", "As", "As", "Ni", "Ni", "Ni", "Ni", "Ni", "Ni", "Ni", "Ni", "Si", "Si", "Si", "Si", "Si", "Si", "Si", "Si", "Ni", "Ni", "Ni", "Ni", "Ni", "Ni", "Ni", "Ni", "Si", "Si", "Si", "Si", "Si", "Si", "Si", "Si", "Ni", "Ni", "Ni", "Ni", "Ni", "Ni", "Ni", "Ni", "Si", "Si", "Si", "Si", "Si", "Si", "Si", "Si"], "cartesian_positions_angstrom": [[3.862, 2.108, -16.179], [0.477, 4.66, -16.18], [0.53, 9.792, -16.072], [3.914, 7.128, -16.07], [6.716, 2.178, -15.825], [3.331, 4.592, -15.824], [6.742, 7.232, -15.768], [3.355, 9.692, -15.768], [1.924, 6.165, -15.124], [5.307, 0.603, -15.126], [1.968, 1.256, -15.081], [5.353, 5.513, -15.08], [6.64, 8.904, -14.0], [3.257, 8.019, -13.998], [0.095, 3.687, -14.027], [3.48, 3.082, -14.026], [1.908, 9.754, -13.582], [5.292, 7.169, -13.583], [1.233, 7.254, -13.37], [4.62, 9.67, -13.367], [2.027, 4.691, -13.29], [5.414, 2.076, -13.296], [1.597, 2.145, -13.022], [4.982, 4.621, -13.021], [1.678, 0.334, -11.466], [5.06, 6.441, -11.466], [5.085, 0.462, -11.382], [1.7, 6.316, -11.382], [1.712, 3.544, -11.209], [5.097, 3.222, -11.209], [0.013, 0.096, -10.253], [3.396, 6.679, -10.253], [6.744, 6.638, -10.24], [3.361, 0.137, -10.24], [0.01, 3.396, -10.044], [3.395, 3.374, -10.043], [3.384, 8.476, -9.135], [6.768, 8.454, -9.136], [0.032, 1.686, -8.907], [3.414, 5.086, -8.909], [6.743, 5.078, -8.889], [3.359, 1.694, -8.886], [1.691, 8.465, -7.885], [5.076, 8.461, -7.885], [1.696, 5.081, -7.741], [5.082, 1.692, -7.739], [1.691, 1.687, -7.702], [5.074, 5.086, -7.704], [1.695, 6.801, -6.606], [5.08, 10.126, -6.607], [1.692, 10.119, -6.593], [5.076, 6.807, -6.592], [5.077, 3.383, -6.541], [1.692, 3.391, -6.541], [3.387, -0.021, -5.397], [3.384, 3.383, -5.358], [3.382, 6.793, -5.394], [-0.002, -0.022, -5.395], [-0.0, 3.387, -5.358], [0.003, 6.793, -5.396], [3.385, 1.68, -4.19], [3.385, 5.089, -4.191], [3.385, 8.464, -4.183], [0.001, 1.682, -4.19], [0.0, 5.091, -4.19], [0.001, 8.463, -4.183], [5.077, 8.461, -2.992], [5.077, 1.692, -2.992], [5.077, 5.077, -2.992], [1.692, 8.461, -2.992], [1.692, 1.692, -2.992], [1.692, 5.077, -2.992], [5.077, 0.0, -1.795], [5.077, 3.384, -1.795], [5.077, 6.769, -1.795], [1.692, 0.0, -1.795], [1.692, 3.384, -1.795], [1.692, 6.769, -1.795], [0.0, 6.769, -0.598], [0.0, 0.0, -0.598], [0.0, 3.384, -0.598], [3.384, 6.769, -0.598], [3.384, 0.0, -0.598], [3.384, 3.384, -0.598], [0.0, 8.461, 0.598], [0.0, 1.692, 0.598], [0.0, 5.077, 0.598], [3.384, 8.461, 0.598], [3.384, 1.692, 0.598], [3.384, 5.077, 0.598], [1.692, 5.077, 1.795], [1.692, 8.461, 1.795], [1.692, 1.692, 1.795], [5.077, 5.077, 1.795], [5.077, 8.461, 1.795], [5.077, 1.692, 1.795], [1.692, 6.769, 2.992], [1.692, 0.0, 2.992], [1.692, 3.384, 2.992], [5.077, 6.769, 2.992], [5.077, 0.0, 2.992], [5.077, 3.384, 2.992], [3.383, 3.376, 4.185], [3.384, 6.765, 4.191], [3.385, 0.006, 4.182], [0.0, 3.377, 4.183], [-0.001, 6.766, 4.194], [-0.002, 0.008, 4.187], [3.383, 5.058, 5.382], [3.386, 8.476, 5.37], [3.385, 1.69, 5.393], [-0.0, 5.055, 5.382], [-0.002, 8.476, 5.378], [0.0, 1.699, 5.396], [1.698, 8.484, 6.56], [5.07, 8.482, 6.568], [5.076, 5.045, 6.574], [1.69, 5.048, 6.579], [5.074, 1.698, 6.596], [1.694, 1.687, 6.596], [1.69, 6.779, 7.709], [5.073, 6.758, 7.71], [5.085, 0.02, 7.794], [1.69, 0.002, 7.806], [1.702, 3.359, 7.815], [5.062, 3.371, 7.831], [3.38, 6.776, 8.867], [6.766, 6.769, 8.867], [3.396, 0.012, 8.989], [0.008, 3.358, 9.007], [6.765, 10.135, 9.013], [3.369, 3.385, 9.068], [3.403, 8.416, 10.044], [0.005, 5.126, 10.047], [6.731, 8.375, 10.187], [3.344, 5.178, 10.203], [0.022, 1.677, 10.282], [3.402, 1.651, 10.375], [5.229, 5.405, 11.674], [1.846, 8.316, 11.674], [5.265, 0.609, 11.721], [1.937, 3.032, 11.745], [4.892, 8.239, 11.836], [1.474, 5.486, 11.843], [1.439, 0.686, 11.964], [4.754, 2.941, 12.094], [3.363, 9.788, 12.67], [6.736, 3.929, 12.672], [0.014, 9.196, 12.689], [3.38, 4.6, 12.736], [4.866, 6.574, 13.546], [1.477, 7.162, 13.542], [1.537, 2.137, 13.75], [4.911, 1.442, 13.776], [3.462, 8.172, 14.367], [0.082, 5.566, 14.368], [0.144, 0.505, 14.519], [3.522, 3.089, 14.532], [6.3, 8.099, 14.673], [2.92, 5.656, 14.714], [2.946, 0.549, 14.797], [6.332, 3.038, 14.796], [1.54, 4.025, 15.506], [1.537, 9.018, 15.476], [4.931, 4.726, 15.482], [4.922, 9.713, 15.504], [6.512, 1.466, 16.557], [6.54, 6.554, 16.464], [3.124, 2.125, 16.56], [3.149, 7.205, 16.477], [5.118, 3.123, 17.238], [5.135, 8.164, 17.246], [1.748, 5.583, 17.246], [1.732, 0.467, 17.238], [4.581, 0.541, 17.587], [4.606, 5.658, 17.58], [1.194, 3.052, 17.59], [1.22, 8.093, 17.583], [3.193, 4.044, 18.341], [3.202, 9.044, 18.354], [6.585, 4.705, 18.351], [6.576, 9.705, 18.341], [1.416, 1.452, 19.303], [1.468, 6.548, 19.36], [4.799, 2.141, 19.302], [4.851, 7.197, 19.361]]}, "structure_relaxed_in_r2scan": {"lattice_angstrom": [[6.769, 0.0, 0.0], [0.0, 10.154, 0.0], [-0.449, -1.599, 36.261]], "species": ["Ni", "Ni", "Ni", "Ni", "Ni", "Ni", "Ni", "Ni", "Si", "Si", "Si", "Si", "Si", "Si", "Si", "Si", "Ni", "Ni", "Ni", "Ni", "Ni", "Ni", "Ni", "Ni", "As", "As", "As", "As", "As", "As", "B", "B", "B", "B", "B", "B", "As", "As", "As", "As", "As", "As", "B", "B", "B", "B", "B", "B", "As", "As", "As", "As", "As", "As", "B", "B", "B", "B", "B", "B", "As", "As", "As", "As", "As", "As", "B", "B", "B", "B", "B", "B", "As", "As", "As", "As", "As", "As", "B", "B", "B", "B", "B", "B", "As", "As", "As", "As", "As", "As", "B", "B", "B", "B", "B", "B", "As", "As", "As", "As", "As", "As", "B", "B", "B", "B", "B", "B", "As", "As", "As", "As", "As", "As", "B", "B", "B", "B", "B", "B", "As", "As", "As", "As", "As", "As", "B", "B", "B", "B", "B", "B", "As", "As", "As", "As", "As", "As", "Ni", "Ni", "Ni", "Ni", "Ni", "Ni", "Ni", "Ni", "Si", "Si", "Si", "Si", "Si", "Si", "Si", "Si", "Ni", "Ni", "Ni", "Ni", "Ni", "Ni", "Ni", "Ni", "Si", "Si", "Si", "Si", "Si", "Si", "Si", "Si", "Ni", "Ni", "Ni", "Ni", "Ni", "Ni", "Ni", "Ni", "Si", "Si", "Si", "Si", "Si", "Si", "Si", "Si"], "cartesian_positions_angstrom": [[3.886, 2.116, -16.214], [0.5, 4.652, -16.219], [0.566, 9.794, -16.097], [3.95, 7.131, -16.098], [6.72, 2.176, -15.882], [3.332, 4.592, -15.888], [6.761, 7.216, -15.789], [3.377, 9.708, -15.788], [1.956, 6.161, -15.111], [5.341, 0.608, -15.109], [1.995, 1.292, -15.087], [5.377, 5.477, -15.089], [6.659, 8.887, -14.033], [3.272, 8.037, -14.034], [0.108, 3.665, -14.046], [3.492, 3.108, -14.046], [1.912, 9.767, -13.621], [5.296, 7.157, -13.624], [1.264, 7.266, -13.385], [4.65, 9.655, -13.383], [1.999, 4.688, -13.269], [5.384, 2.082, -13.27], [1.631, 2.139, -13.028], [5.015, 4.631, -13.029], [1.67, 0.321, -11.477], [5.055, 6.45, -11.479], [5.063, 0.41, -11.378], [1.679, 6.362, -11.378], [1.706, 3.514, -11.198], [5.09, 3.257, -11.198], [0.002, 0.086, -10.261], [3.387, 6.687, -10.262], [6.733, 6.644, -10.238], [3.348, 0.128, -10.237], [0.007, 3.398, -10.05], [3.392, 3.373, -10.049], [3.378, 8.473, -9.127], [6.763, 8.452, -9.128], [0.024, 1.687, -8.918], [3.409, 5.085, -8.918], [6.736, 5.076, -8.891], [3.352, 1.696, -8.89], [1.687, 8.465, -7.882], [5.072, 8.46, -7.882], [1.692, 5.084, -7.747], [5.077, 1.687, -7.746], [1.683, 1.694, -7.706], [5.068, 5.078, -7.706], [1.694, 6.798, -6.608], [5.078, 10.126, -6.607], [1.687, 10.124, -6.596], [5.072, 6.801, -6.596], [5.072, 3.377, -6.545], [1.687, 3.395, -6.546], [3.384, -0.021, -5.399], [3.381, 3.383, -5.36], [3.382, 6.792, -5.394], [-0.003, -0.022, -5.394], [-0.004, 3.388, -5.36], [0.0, 6.791, -5.4], [3.383, 1.68, -4.191], [3.384, 5.088, -4.191], [3.384, 8.463, -4.185], [-0.0, 1.683, -4.191], [-0.002, 5.09, -4.191], [-0.0, 8.46, -4.185], [5.077, 8.461, -2.992], [5.077, 1.692, -2.992], [5.077, 5.077, -2.992], [1.692, 8.461, -2.992], [1.692, 1.692, -2.992], [1.692, 5.077, -2.992], [5.077, 0.0, -1.795], [5.077, 3.384, -1.795], [5.077, 6.769, -1.795], [1.692, 0.0, -1.795], [1.692, 3.384, -1.795], [1.692, 6.769, -1.795], [0.0, 6.769, -0.598], [0.0, 0.0, -0.598], [0.0, 3.384, -0.598], [3.384, 6.769, -0.598], [3.384, 0.0, -0.598], [3.384, 3.384, -0.598], [0.0, 8.461, 0.598], [0.0, 1.692, 0.598], [0.0, 5.077, 0.598], [3.384, 8.461, 0.598], [3.384, 1.692, 0.598], [3.384, 5.077, 0.598], [1.692, 5.077, 1.795], [1.692, 8.461, 1.795], [1.692, 1.692, 1.795], [5.077, 5.077, 1.795], [5.077, 8.461, 1.795], [5.077, 1.692, 1.795], [1.692, 6.769, 2.992], [1.692, 0.0, 2.992], [1.692, 3.384, 2.992], [5.077, 6.769, 2.992], [5.077, 0.0, 2.992], [5.077, 3.384, 2.992], [3.382, 3.378, 4.187], [3.385, 6.771, 4.191], [3.386, 0.011, 4.181], [0.002, 3.381, 4.183], [-0.0, 6.772, 4.193], [-0.002, 0.014, 4.188], [3.381, 5.064, 5.379], [3.386, 8.484, 5.369], [3.384, 1.693, 5.396], [-0.002, 5.062, 5.375], [-0.002, 8.483, 5.379], [-0.0, 1.703, 5.398], [1.7, 8.496, 6.557], [5.068, 8.496, 6.57], [5.078, 5.057, 6.564], [1.685, 5.059, 6.573], [5.075, 1.707, 6.601], [1.693, 1.694, 6.602], [1.683, 6.791, 7.696], [5.066, 6.77, 7.699], [5.086, 0.031, 7.809], [1.694, 0.01, 7.812], [1.698, 3.374, 7.811], [5.066, 3.39, 7.82], [3.373, 6.784, 8.863], [6.759, 6.792, 8.856], [3.399, 0.03, 9.022], [0.006, 3.383, 9.019], [6.773, 10.156, 9.041], [3.373, 3.401, 9.066], [3.392, 8.416, 10.047], [-0.008, 5.161, 10.039], [6.72, 8.379, 10.19], [3.321, 5.198, 10.191], [0.047, 1.705, 10.314], [3.413, 1.702, 10.369], [5.203, 5.399, 11.657], [1.832, 8.285, 11.667], [5.293, 0.578, 11.718], [1.946, 2.99, 11.751], [4.86, 8.199, 11.863], [1.436, 5.485, 11.86], [1.364, 0.636, 12.049], [4.682, 2.927, 12.098], [3.335, 9.794, 12.669], [6.698, 3.878, 12.664], [-0.008, 9.158, 12.722], [3.349, 4.595, 12.747], [4.874, 6.528, 13.553], [1.488, 7.16, 13.549], [1.525, 2.131, 13.76], [4.916, 1.422, 13.762], [3.49, 8.155, 14.402], [0.108, 5.549, 14.406], [0.146, 0.488, 14.55], [3.52, 3.071, 14.537], [6.299, 8.081, 14.7], [2.928, 5.638, 14.747], [2.948, 0.526, 14.812], [6.333, 3.029, 14.825], [1.553, 3.993, 15.531], [1.547, 8.977, 15.478], [4.94, 4.728, 15.488], [4.936, 9.72, 15.525], [6.527, 1.456, 16.572], [6.554, 6.539, 16.481], [3.144, 2.115, 16.563], [3.165, 7.198, 16.493], [5.126, 3.11, 17.244], [5.133, 8.142, 17.241], [1.748, 5.584, 17.242], [1.735, 0.458, 17.228], [4.605, 0.521, 17.606], [4.636, 5.643, 17.591], [1.227, 3.048, 17.614], [1.251, 8.081, 17.594], [3.205, 4.048, 18.354], [3.215, 9.03, 18.377], [6.602, 4.7, 18.375], [6.586, 9.675, 18.355], [1.443, 1.425, 19.296], [1.507, 6.531, 19.38], [4.828, 2.138, 19.3], [4.891, 7.195, 19.378]]}}, {"contact_face": "(010)", "contact_strains_percent": [4.8, -3.9], "area_angstrom2": 57.3, "formula": "As45B40Ni37Si35", "electron_barrier_eV": 1.2, "hole_barrier_eV": 0.56, "interface_energy_J_per_m2": 1.5, "rough_electron_barriers_at_the_semiconductors_upper_and_lower_faces_from_the_field_in_its_middle_eV": [1.14, 1.26], "k_mesh": [4, 4, 1], "largest_force_eV_per_angstrom": 0.078, "relaxation_settled": true, "thickest_mixed_layer_angstrom": 0.0, "contact_atoms": 72, "contact_atoms_over_3.6_angstrom_from_the_semiconductors": 53, "structure_from_the_learned_potential": {"lattice_angstrom": [[3.384, 6.769, 0.0], [-6.769, 3.384, 0.0], [1.704, 1.502, 36.245]], "species": ["Ni", "Si", "Ni", "Ni", "Si", "Si", "Ni", "Si", "Si", "Ni", "Ni", "Si", "Ni", "Ni", "Si", "Ni", "As", "As", "As", "As", "As", "B", "B", "B", "B", "B", "As", "As", "As", "As", "As", "B", "B", "B", "B", "B", "As", "As", "As", "As", "As", "B", "B", "B", "B", "B", "As", "As", "As", "As", "As", "B", "B", "B", "B", "B", "As", "As", "As", "As", "As", "B", "B", "B", "B", "B", "As", "As", "As", "As", "As", "B", "B", "B", "B", "B", "As", "As", "As", "As", "As", "B", "B", "B", "B", "B", "As", "As", "As", "As", "As", "B", "B", "B", "B", "B", "As", "As", "As", "As", "As", "Ni", "Si", "Ni", "Si", "Si", "Ni", "Ni", "Si", "Ni", "Ni", "Si", "Si", "Si", "Si", "Ni", "Ni", "Ni", "Ni", "Ni", "Ni", "Si", "Si", "Si", "Si", "Ni", "Ni", "Si", "Si", "Si", "Si", "Ni", "Ni", "Ni", "Ni", "Ni", "Ni", "Si", "Si", "Si", "Si", "Ni", "Ni", "Si", "Si", "Si", "Si", "Ni", "Ni", "Ni", "Ni", "Ni", "Ni", "Si", "Si", "Si", "Si"], "cartesian_positions_angstrom": [[0.15, 8.296, -12.68], [-0.034, 5.945, -12.596], [-0.217, 1.64, -12.542], [-2.143, 6.748, -12.527], [-1.916, 3.345, -12.468], [-3.552, 8.585, -12.416], [-4.746, 6.507, -12.29], [-4.893, 4.095, -12.268], [1.598, 7.454, -11.216], [1.365, 5.127, -10.999], [-1.327, 4.859, -10.964], [0.166, 3.149, -10.852], [-6.579, 3.323, -10.703], [-3.496, 3.116, -10.7], [-3.168, 6.606, -10.528], [-0.434, 7.059, -10.503], [-3.4, 4.784, -9.037], [-3.32, 8.487, -9.036], [0.038, 1.626, -9.012], [-0.055, 5.383, -8.96], [-3.409, 1.75, -8.85], [1.716, 5.111, -7.839], [-5.074, 5.044, -7.797], [-1.652, 1.701, -7.777], [-1.733, 5.043, -7.778], [-1.718, 8.474, -7.703], [1.696, 3.392, -6.642], [1.717, 6.773, -6.582], [-1.729, 6.754, -6.571], [-1.66, 3.379, -6.571], [-5.093, 3.394, -6.54], [-0.002, 6.76, -5.4], [-3.375, 3.386, -5.383], [-3.408, 6.775, -5.385], [-6.774, 3.392, -5.355], [0.023, 3.386, -5.392], [-3.384, 1.688, -4.194], [-3.388, 5.08, -4.189], [-3.388, 8.462, -4.182], [0.002, 1.702, -4.182], [0.008, 5.076, -4.193], [1.692, 5.077, -2.992], [-1.692, 1.692, -2.992], [-1.692, 5.077, -2.992], [-1.692, 8.461, -2.992], [-5.077, 5.077, -2.992], [1.692, 6.769, -1.795], [-1.692, 3.384, -1.795], [-1.692, 6.769, -1.795], [-5.077, 3.384, -1.795], [1.692, 3.384, -1.795], [-3.384, 6.769, -0.598], [-6.769, 3.384, -0.598], [0.0, 3.384, -0.598], [0.0, 6.769, -0.598], [-3.384, 3.384, -0.598], [-3.384, 8.461, 0.598], [0.0, 1.692, 0.598], [0.0, 5.077, 0.598], [-3.384, 1.692, 0.598], [-3.384, 5.077, 0.598], [-1.692, 5.077, 1.795], [-1.692, 8.461, 1.795], [-5.077, 5.077, 1.795], [1.692, 5.077, 1.795], [-1.692, 1.692, 1.795], [-1.692, 6.769, 2.992], [-5.077, 3.384, 2.992], [-5.077, 6.769, 2.992], [1.692, 6.769, 2.992], [-1.692, 3.384, 2.992], [-0.003, 3.378, 4.188], [0.002, 6.773, 4.179], [-3.385, 3.383, 4.196], [-3.389, 6.769, 4.181], [-3.382, 10.148, 4.191], [0.004, 5.084, 5.363], [-3.387, 1.683, 5.394], [-3.394, 5.09, 5.382], [-3.383, 8.451, 5.384], [0.005, 1.683, 5.391], [-1.686, 5.124, 6.54], [1.686, 5.048, 6.563], [-1.686, 1.671, 6.585], [-1.699, 8.457, 6.595], [-5.081, 5.073, 6.606], [-1.694, 3.44, 7.676], [1.701, 6.694, 7.786], [-5.074, 3.371, 7.801], [1.681, 3.389, 7.806], [-1.688, 6.782, 7.812], [-3.332, 3.417, 8.899], [-0.064, 3.413, 8.919], [-3.394, 6.748, 9.014], [-3.378, 10.092, 9.023], [0.021, 6.714, 9.024], [-0.427, 1.72, 10.021], [-2.925, 1.752, 10.07], [-3.503, 5.036, 10.156], [-0.176, 5.018, 10.267], [-3.218, 8.371, 10.313], [-1.938, 4.987, 11.93], [1.682, 4.691, 11.919], [-4.574, 4.638, 12.186], [-1.861, 7.309, 12.232], [-3.133, 2.881, 12.22], [0.275, 6.488, 12.231], [3.082, 6.43, 12.323], [0.033, 1.914, 12.301], [1.352, 3.231, 13.623], [-1.388, 2.986, 13.698], [-3.259, 5.731, 13.735], [-5.294, 3.19, 13.769], [1.736, 7.412, 13.772], [-0.275, 4.944, 13.769], [-0.382, 8.227, 13.846], [-3.132, 8.018, 13.946], [0.342, 6.376, 15.47], [-4.744, 4.724, 15.401], [3.072, 6.588, 15.45], [-1.98, 4.844, 15.454], [1.847, 4.607, 15.439], [-3.189, 2.956, 15.457], [-1.772, 7.146, 15.502], [-0.091, 2.169, 15.427], [-0.352, 8.25, 17.118], [1.337, 3.15, 17.124], [-5.294, 3.242, 17.088], [-0.213, 4.894, 17.125], [1.771, 7.433, 17.113], [-3.314, 5.709, 17.118], [-3.113, 8.058, 17.078], [-1.423, 2.979, 17.129], [0.326, 6.385, 18.769], [-4.749, 4.691, 18.781], [3.096, 6.563, 18.758], [-1.986, 4.872, 18.795], [1.893, 4.645, 18.768], [-3.191, 2.944, 18.79], [-1.8, 7.216, 18.765], [-0.106, 2.122, 18.793], [-0.358, 8.218, 20.434], [1.342, 3.175, 20.425], [-5.295, 3.212, 20.431], [-0.216, 4.906, 20.434], [1.775, 7.386, 20.454], [-3.302, 5.762, 20.427], [-3.11, 8.072, 20.448], [-1.42, 2.962, 20.469], [0.302, 6.356, 22.101], [-4.711, 4.719, 22.047], [3.133, 6.557, 22.151], [-2.0, 4.904, 22.057], [1.927, 4.645, 22.103], [-3.262, 2.962, 22.066], [-1.839, 7.205, 22.164], [-0.051, 2.121, 22.087]]}, "structure_relaxed_in_r2scan": {"lattice_angstrom": [[3.384, 6.769, 0.0], [-6.769, 3.384, 0.0], [1.715, 1.496, 36.278]], "species": ["Ni", "Si", "Ni", "Ni", "Si", "Si", "Ni", "Si", "Si", "Ni", "Ni", "Si", "Ni", "Ni", "Si", "Ni", "As", "As", "As", "As", "As", "B", "B", "B", "B", "B", "As", "As", "As", "As", "As", "B", "B", "B", "B", "B", "As", "As", "As", "As", "As", "B", "B", "B", "B", "B", "As", "As", "As", "As", "As", "B", "B", "B", "B", "B", "As", "As", "As", "As", "As", "B", "B", "B", "B", "B", "As", "As", "As", "As", "As", "B", "B", "B", "B", "B", "As", "As", "As", "As", "As", "B", "B", "B", "B", "B", "As", "As", "As", "As", "As", "B", "B", "B", "B", "B", "As", "As", "As", "As", "As", "Ni", "Si", "Ni", "Si", "Si", "Ni", "Ni", "Si", "Ni", "Ni", "Si", "Si", "Si", "Si", "Ni", "Ni", "Ni", "Ni", "Ni", "Ni", "Si", "Si", "Si", "Si", "Ni", "Ni", "Si", "Si", "Si", "Si", "Ni", "Ni", "Ni", "Ni", "Ni", "Ni", "Si", "Si", "Si", "Si", "Ni", "Ni", "Si", "Si", "Si", "Si", "Ni", "Ni", "Ni", "Ni", "Ni", "Ni", "Si", "Si", "Si", "Si"], "cartesian_positions_angstrom": [[0.083, 8.286, -12.666], [-0.066, 5.948, -12.606], [-0.203, 1.656, -12.548], [-2.164, 6.746, -12.532], [-1.935, 3.315, -12.456], [-3.545, 8.585, -12.444], [-4.742, 6.497, -12.303], [-4.907, 4.069, -12.26], [1.588, 7.458, -11.256], [1.357, 5.142, -11.048], [-1.339, 4.863, -10.977], [0.173, 3.177, -10.866], [-6.598, 3.323, -10.701], [-3.517, 3.115, -10.682], [-3.161, 6.602, -10.528], [-0.436, 7.056, -10.487], [-3.398, 4.801, -9.017], [-3.314, 8.481, -9.03], [0.033, 1.642, -9.022], [-0.045, 5.366, -8.958], [-3.403, 1.747, -8.837], [1.72, 5.106, -7.838], [-5.074, 5.039, -7.795], [-1.652, 1.708, -7.774], [-1.726, 5.042, -7.779], [-1.713, 8.475, -7.705], [1.696, 3.387, -6.633], [1.72, 6.775, -6.582], [-1.72, 6.757, -6.57], [-1.662, 3.382, -6.565], [-5.094, 3.394, -6.538], [0.002, 6.76, -5.399], [-3.376, 3.385, -5.378], [-3.404, 6.772, -5.386], [-6.773, 3.389, -5.35], [0.022, 3.384, -5.388], [-3.384, 1.687, -4.192], [-3.388, 5.078, -4.188], [-3.389, 8.459, -4.18], [0.002, 1.699, -4.179], [0.008, 5.076, -4.192], [1.692, 5.077, -2.992], [-1.692, 1.692, -2.992], [-1.692, 5.077, -2.992], [-1.692, 8.461, -2.992], [-5.077, 5.077, -2.992], [1.692, 6.769, -1.795], [-1.692, 3.384, -1.795], [-1.692, 6.769, -1.795], [-5.077, 3.384, -1.795], [1.692, 3.384, -1.795], [-3.384, 6.769, -0.598], [-6.769, 3.384, -0.598], [0.0, 3.384, -0.598], [0.0, 6.769, -0.598], [-3.384, 3.384, -0.598], [-3.384, 8.461, 0.598], [0.0, 1.692, 0.598], [0.0, 5.077, 0.598], [-3.384, 1.692, 0.598], [-3.384, 5.077, 0.598], [-1.692, 5.077, 1.795], [-1.692, 8.461, 1.795], [-5.077, 5.077, 1.795], [1.692, 5.077, 1.795], [-1.692, 1.692, 1.795], [-1.692, 6.769, 2.992], [-5.077, 3.384, 2.992], [-5.077, 6.769, 2.992], [1.692, 6.769, 2.992], [-1.692, 3.384, 2.992], [-0.004, 3.381, 4.184], [0.002, 6.774, 4.176], [-3.384, 3.387, 4.193], [-3.391, 6.772, 4.178], [-3.381, 10.149, 4.187], [0.002, 5.087, 5.357], [-3.389, 1.684, 5.387], [-3.396, 5.095, 5.378], [-3.382, 8.453, 5.38], [0.001, 1.684, 5.383], [-1.687, 5.127, 6.532], [1.684, 5.053, 6.556], [-1.69, 1.673, 6.574], [-1.699, 8.458, 6.59], [-5.084, 5.078, 6.594], [-1.699, 3.439, 7.66], [1.692, 6.698, 7.78], [-5.08, 3.378, 7.787], [1.679, 3.395, 7.792], [-1.691, 6.782, 7.813], [-3.337, 3.422, 8.88], [-0.071, 3.42, 8.898], [-3.4, 6.746, 9.006], [-3.382, 10.11, 9.011], [0.019, 6.72, 9.037], [-0.432, 1.737, 9.995], [-2.943, 1.772, 10.053], [-3.515, 5.033, 10.132], [-0.174, 5.007, 10.252], [-3.214, 8.38, 10.31], [-1.948, 4.977, 11.925], [1.667, 4.717, 11.936], [-4.558, 4.615, 12.175], [-1.855, 7.282, 12.275], [-3.125, 2.867, 12.242], [0.278, 6.492, 12.258], [3.111, 6.415, 12.382], [0.064, 1.896, 12.28], [1.357, 3.23, 13.634], [-1.365, 2.974, 13.708], [-3.263, 5.712, 13.734], [-5.26, 3.177, 13.783], [1.734, 7.418, 13.77], [-0.281, 4.95, 13.777], [-0.382, 8.21, 13.874], [-3.133, 7.999, 13.984], [0.355, 6.374, 15.488], [-4.726, 4.715, 15.426], [3.094, 6.598, 15.435], [-1.972, 4.842, 15.469], [1.846, 4.611, 15.448], [-3.172, 2.945, 15.466], [-1.753, 7.145, 15.512], [-0.073, 2.165, 15.441], [-0.336, 8.254, 17.146], [1.327, 3.153, 17.146], [-5.3, 3.232, 17.104], [-0.207, 4.896, 17.14], [1.788, 7.412, 17.124], [-3.323, 5.707, 17.131], [-3.113, 8.047, 17.078], [-1.417, 2.968, 17.138], [0.341, 6.379, 18.791], [-4.737, 4.682, 18.803], [3.107, 6.563, 18.789], [-1.977, 4.884, 18.796], [1.902, 4.651, 18.778], [-3.179, 2.954, 18.802], [-1.796, 7.21, 18.773], [-0.096, 2.111, 18.799], [-0.374, 8.224, 20.425], [1.337, 3.177, 20.434], [-5.299, 3.207, 20.458], [-0.22, 4.899, 20.455], [1.765, 7.39, 20.474], [-3.298, 5.757, 20.448], [-3.114, 8.061, 20.454], [-1.419, 2.954, 20.461], [0.307, 6.346, 22.121], [-4.707, 4.721, 22.064], [3.133, 6.576, 22.17], [-2.003, 4.892, 22.086], [1.94, 4.646, 22.124], [-3.269, 2.948, 22.076], [-1.834, 7.195, 22.176], [-0.052, 2.159, 22.134]]}}], "notes_on_the_results": {"notes": ["in cells 1, 2 and 3 the two interfaces together are rich in the semiconductor's anions, as the search could choose among a face's endings and add atoms; a real contact with fewer to draw on could have another barrier", "the search could add or remove atoms at the chemical potentials given, as if from a reservoir, and the interface energy includes what that gained; had the two crystals been their only source, with pure elements left over, the same cells would give 1.74 J/m², or less if those elements reacted in turn"]}, "run_times": ["structure search with the learned potential PET-MAD, 3 runs (157 to 202 atoms): 1,025 to 1,541 s each on 16 vCPUs (AMD EPYC).", "r²SCAN relaxation in our DFT code, 3 runs (157 to 202 atoms): 118 to 234 s each on 16 vCPUs (AMD EPYC, Intel Xeon).", "r²SCAN single point in our DFT code (202 atoms): 3,382 s on 16 vCPUs (Intel Xeon).", "r²SCAN single point in our DFT code, 2 runs (157 to 186 atoms): 193 to 410 s each on 16 vCPUs (AMD EPYC, Intel Xeon)."]}